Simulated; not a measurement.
{"title": "HF replacing I on (*Si)₂(*SiI)SiI, on Si(100)-(2×1), with one I on each dimer atom", "sort": "exchange of an end group", "process": "chemical etching, by neutral molecules or atoms in a vacuum, with no ions, light or solvent", "equation": "(*Si)₂(*SiI)SiI + HF(g) → (*Si)₂(*SiI)SiF + HI(g)", "notation": "A star marks an atom that is bound to the rest of the solid, a dot a dangling bond, and (g) one molecule or atom in the gas.", "surface": "Si(100)-(2×1), with one I on each dimer atom. It was made from the H-ended face, with I in place of each H.", "molecules": ["HF, hydrogen fluoride"], "series": [{"series": "A molecule breaks one of a surface atom's bonds (the proton's relay: none; the surface: Si(100)-(2×1), with one I on each dimer atom; the site: 1; the bond: to I; the atom's end groups: I; the atom's bonds to the solid: 3)", "what_changes": "the etchant", "here": "HF"}, {"series": "A molecule breaks one of a surface atom's bonds (the etchant: HF; the proton's relay: none; the atom's end groups: I; the atom's bonds to the solid: 3; the kind of bond: an end group's)", "what_changes": "the surface and its site", "here": "Si(100)-(2×1), with one I on each dimer atom; site 1; (*Si)₂(*SiI)SiI; bond to I"}], "method": {"slab": "The slab was cut from the bulk crystal, with 7 atomic layers and an H-capped back. The lowest 2 layers and their H are held. For this record DFT relaxed all but the 32 held atoms of the slab's 80 (Si₅₆H₁₆I₈), in a periodic cell of 10.87 by 10.87 Å at 90° (1.18 nm²) that is 27.5 Å high. The cell's sides and the held atoms' places were set beforehand, with our DFT code, another plane-wave PAW code.", "dft": "Plane-wave PAW DFT in VASP 6.6.1, with a cutoff of 500 eV, a 2×2 mesh of k-points shifted from Γ by 0.5 and 0.5 of a step, Gaussian smearing of 0.01 eV and a dipole correction. Each gas is one molecule in a box, at the same cutoff. The PAW datasets are VASP's F_GW_new, H_GW, I and Si, whose projectors are applied in real space on slabs. Structures were converged on r²SCAN+rVV10's own forces, to 0.03 eV/Å unless a doubt says otherwise, by our optimiser, in which a learned potential only chooses the next point. Each energy is then a single point from a fresh start, with its total moment held at a whole number. Where a closed shell on a slab had orbitals that polarise easily, or a narrow gap, a start with opposed moments was tried too, and a triplet if that won, if the gap was narrow or, in r²SCAN+rVV10, if one atom had filled and empty levels close together. A molecule with a small gap was tried at other total moments. Other methods began from r²SCAN+rVV10's moments, and on a slab kept an open shell's total. The lowest state is given, and that search can miss a lower one. The values in HSE06-D3(BJ), rev-vdW-DF2 and RPBE are such single points on r²SCAN+rVV10's structures, and not those methods' own minima or saddles. RPBE has no dispersion term, so can put a state that dispersion binds, as it does a large adsorbed molecule, far too high. Short launches in RPBE start each run, seed its spins, and print the charges of r²SCAN+rVV10's orbitals, which they then hold still. Their energies and forces, of which VASP can warn, aren't used. HSE06's exact exchange is on VASP's coarser grid (PRECFOCK = Fast), which by an estimate puts about 1% of such cases off by 0.02 to 0.05 eV, or over 10% of a small value.", "search": "Paths were searched with the potential PET-MAD (PET-MAD-S 1.6, learned from r²SCAN without spin), with D3(BJ) added. From 1 choice of reacting atoms it relaxed 99 poses with the bonds half made, tried to climb from 5 of them to saddles, and drove the bonds from 10 other starts, and found 15 paths, repeats included. 4 of the lowest paths were then tried in DFT. The record gives one that runs downhill from the gas if there is one, and otherwise the lowest, preferring those without side reactions. Each saddle has a negative curvature in DFT, and was followed down on both sides. A lower path, or another reaction altogether, may exist. Any barrier between the gas and the path's start wasn't searched for in DFT. Beside those counts, a second search from 25 new starts, with another learned potential, offered DFT two further paths. The lowest product was also sought by a second search, from new starts. DFT also relaxed an adsorbed form that an earlier search had met on this surface, for this step or another. That gave the adsorbed complex.", "clusters": "A value “on a cluster” is the slab's in HSE06-D3(BJ), plus the named method's less HSE06-D3(BJ)'s on H10FISi4, which is cut from each structure around the reacting atoms, with H on its 9 cut bonds. A gas is its own cluster. Those runs are PySCF's, all-electron and scalar-relativistic (X2C), with density fitting and no counterpoise correction. The functionals are in x2c-TZVPPall with added diffuse functions, and the VV10 and rVV10 terms are evaluated on densities that were converged without them. CCSD(T) is on restricted Hartree–Fock orbitals in x2c-TZVPPall, with a frozen core, and without the empty natural orbitals that MP2 and HSE06 hardly fill. MP2 adds those orbitals and the step to x2c-QZVPPall with diffuse functions, without extrapolating. Whatever the cluster leaves out, such as most of a molecule's binding by dispersion, stays the hybrid's. As a test of the cut, the change from r²SCAN+rVV10 to HSE06-D3(BJ) in the barrier differs by 0.03 eV between cluster and slab, or 2% of that value. In six steps of deposition, ωB97M-V's values on a cluster lay a mean 0.07 eV (6%) from its values on the whole slab in our DFT code, mostly binding more, and 0.19 eV (25%) for one adsorption.", "zero_point_terms": "They are harmonic, from the vibrations of 7 atoms at and around the reacting bonds, with all the others held. DFT's are from central differences of 0.03 Å, which soften the turning of an X–H, so that a free H₂'s or HF's reads up to about 200i cm⁻¹. "}, "known_errors": ["Where 17 saddles from the same search were set against experiments, mostly for small molecules on silicon and metals, r²SCAN+rVV10's energy from the gas was off by 0.38 eV on average (70% of their mean size), and too low in 16. Against seven measured activation energies of eliminations from silanes, halodisilanes and germanes in the gas, r²SCAN+rVV10 with zero-point terms was off by 0.18 eV on average (8%), and missed our mark on the changes between like reactions (0.28 eV off, or about 100% of their mean size). On those molecules ωB97M-V (7%) and CCSD(T) (5%) met our marks. The highest step of one atom's removal didn't predict the measured activation energies of eight whole etches of Si and SiO₂, and missed our mark. Three of those, all by halogens or their atoms, had a stage for which no path to a stable product was found, and the other five were off by 0.8 eV on average (about 80%). These checks, and any counts of repeated searches, are from calculations in our DFT code, another code. The quickest 26 of 28 steps that were searched afresh in both codes had the same sort of outcome, though in one a search found only a part of the path. Their r²SCAN+rVV10 barriers and other energies differed by a mean 0.018 eV (under 2%), and by at most 0.05 eV but for two reaction energies (0.13 and 0.28 eV), whose searches probably found different products. The other 2 weren't compared.", "In a random 44 steps with a whole barrier, a harder search from another seed moved that by a mean 0.04 eV (3%), and lowered no highest saddle by over 0.05 eV, but in two it found only a barrier 0.3 or 0.5 eV (5 or 48%) higher. Of eight with a partial or stray path, it lowered one by 1.05 eV (75% of those barriers' mean). Of 11 with no barrier, it gave a saddle in one. ", "Energies are electronic ones, extrapolated to no smearing, with no zero-point, thermal or entropy terms and no spin–orbit coupling. They hold for this slab and coverage, and the slab's size wasn't varied for this case."], "doubts": ["This face is ideally flat, whereas an etched wafer is rougher.", "Some of these results are doubtful; see the notes after them."], "reacting_bonds": {"mechanism_searched": "The reacting Si atom gains F, and the I atom from which it parts gains H.", "site_and_mechanism": "directly", "bonds_to_form": ["Si49–F81", "I73–H82"], "bonds_to_break": ["F81–H82", "Si49–I73"]}, "outcome": "One saddle was found on the path.", "values": [{"quantity": "barrier", "definition": "The energy of the saddle less that of the adsorbed complex. The path itself starts 0.35 eV above the latter, and no barrier between those two was calculated.", "eV": {"r²SCAN+rVV10": 1.19, "CCSD(T) on a cluster": 1.53, "HSE06-D3(BJ)": 1.41, "rev-vdW-DF2": 1.1, "RPBE": 1.4, "ωB97M-V on a cluster": 1.41}, "agreement": "The slab's 3 methods with dispersion span 0.31 eV, or 26% of r²SCAN+rVV10's value.", "zero_point_term_to_add_eV": {"r²SCAN+rVV10": -0.11}}, {"quantity": "saddle's energy from the gas", "definition": "The energy of the saddle less that of the reactants apart. It's negative where the saddle lies below the gas's level.", "eV": {"r²SCAN+rVV10": 0.95, "CCSD(T) on a cluster": 1.35, "HSE06-D3(BJ)": 1.2, "rev-vdW-DF2": 0.9, "RPBE": 1.34, "ωB97M-V on a cluster": 1.22}, "agreement": "The slab's 3 methods with dispersion agree on the sign, and span 0.30 eV, or 32% of r²SCAN+rVV10's value. RPBE, without dispersion, has the same sign as r²SCAN+rVV10.", "zero_point_term_to_add_eV": {"r²SCAN+rVV10": -0.08}}, {"quantity": "reverse barrier", "definition": "The energy of the saddle less that of the path's end.", "eV": {"r²SCAN+rVV10": 1.62, "CCSD(T) on a cluster": 1.86, "HSE06-D3(BJ)": 1.57, "rev-vdW-DF2": 1.41, "RPBE": 2.12, "ωB97M-V on a cluster": 1.73}, "agreement": "The slab's 3 methods with dispersion span 0.21 eV, or 13% of r²SCAN+rVV10's value.", "zero_point_term_to_add_eV": {"r²SCAN+rVV10": -0.04}}, {"quantity": "adsorption energy", "definition": "The energy of the adsorbed complex less that of the reactants apart. It's negative where the gas binds, before it reacts. Only places near the reacting sites were searched.", "eV": {"r²SCAN+rVV10": -0.23, "CCSD(T) on a cluster": -0.18, "HSE06-D3(BJ)": -0.21, "rev-vdW-DF2": -0.2, "RPBE": -0.06, "ωB97M-V on a cluster": -0.19}, "agreement": "The slab's 3 methods with dispersion agree on the sign, and span 0.03 eV, or 13% of r²SCAN+rVV10's value. RPBE, without dispersion, has the same sign as r²SCAN+rVV10.", "zero_point_term_to_add_eV": {"r²SCAN+rVV10": 0.03}}, {"quantity": "reaction energy", "definition": "The energy of the products apart less that of the reactants apart. It's negative where the step releases energy. The surface after was relaxed from this path's end, and may not be in its lowest form.", "eV": {"r²SCAN+rVV10": -0.38, "CCSD(T) on a cluster": -0.15, "HSE06-D3(BJ)": 0.0, "rev-vdW-DF2": -0.21, "RPBE": -0.81, "ωB97M-V on a cluster": -0.16}, "agreement": "The slab's 3 methods with dispersion span 0.38 eV, or 100% of r²SCAN+rVV10's value. RPBE, without dispersion, has the same sign as r²SCAN+rVV10.", "zero_point_term_to_add_eV": {"r²SCAN+rVV10": -0.05}}, {"quantity": "reaction energy before anything leaves", "definition": "The energy of the path's end less that of the reactants apart.", "eV": {"r²SCAN+rVV10": -0.67, "CCSD(T) on a cluster": -0.51, "HSE06-D3(BJ)": -0.37, "rev-vdW-DF2": -0.52, "RPBE": -0.78, "ωB97M-V on a cluster": -0.52}, "agreement": "The slab's 3 methods with dispersion agree on the sign, and span 0.30 eV, or 45% of r²SCAN+rVV10's value. RPBE, without dispersion, has the same sign as r²SCAN+rVV10.", "zero_point_term_to_add_eV": {"r²SCAN+rVV10": -0.04}}, {"quantity": "desorption energy of what leaves", "definition": "The energy of the products apart less that of the path's end. It includes the surface's relaxation afterwards, and no barrier to it was searched for.", "eV": {"r²SCAN+rVV10": 0.29, "CCSD(T) on a cluster": 0.36, "HSE06-D3(BJ)": 0.38, "rev-vdW-DF2": 0.3, "RPBE": -0.03, "ωB97M-V on a cluster": 0.36}, "agreement": "The slab's 3 methods with dispersion agree on the sign, and span 0.09 eV, or 31% of r²SCAN+rVV10's value.", "zero_point_term_to_add_eV": {"r²SCAN+rVV10": -0.02}}], "rate_constants": {"about": "log₁₀ of rates in s⁻¹ over one saddle at one site, by harmonic transition-state theory. Each takes its method's energies, and r²SCAN+rVV10's quantum vibrations of the atoms that the zero-point terms cover, with those under 50 cm⁻¹ raised to that. The spread is that of the methods with dispersion. It isn't the whole error, since tunnelling, other paths, anharmonic motion and the other atoms' entropy are left out. None is given where a barrier is too low for the theory, or from a molecule that the method binds by under 3kT. They haven't been checked against measurements, and aren't rates of growth or etching.", "tables": [{"of": "From the gas over the saddle. It's for a free site and an ideal gas at 1 Torr, and holds while adsorbed molecules mostly desorb again. None is given where they would mostly fill the site.", "rates": [{"celsius": 25, "log10_per_second": {"r²SCAN+rVV10": -11.7, "CCSD(T) on a cluster": -18.5, "HSE06-D3(BJ)": -15.9, "rev-vdW-DF2": -10.8, "RPBE": -18.3, "ωB97M-V on a cluster": -16.2}, "spread_in_decades": 7.7}, {"celsius": 250, "log10_per_second": {"r²SCAN+rVV10": -5.5, "CCSD(T) on a cluster": -9.4, "HSE06-D3(BJ)": -7.8, "rev-vdW-DF2": -5.0, "RPBE": -9.2, "ωB97M-V on a cluster": -8.0}, "spread_in_decades": 4.4}, {"celsius": 600, "log10_per_second": {"r²SCAN+rVV10": -2.0, "CCSD(T) on a cluster": -4.4, "HSE06-D3(BJ)": -3.4, "rev-vdW-DF2": -1.7, "RPBE": -4.3, "ωB97M-V on a cluster": -3.6}, "spread_in_decades": 2.7}]}, {"of": "From the adsorbed complex over the saddle. The molecule can desorb instead, so this doesn't rank gases by how readily they react.", "rates": [{"celsius": 25, "log10_per_second": {"r²SCAN+rVV10": -6.6, "CCSD(T) on a cluster": -12.5, "HSE06-D3(BJ)": -10.4, "rev-vdW-DF2": -5.2, "RPBE": null, "ωB97M-V on a cluster": -10.4}, "spread_in_decades": 7.3}, {"celsius": 250, "log10_per_second": {"r²SCAN+rVV10": 1.0, "CCSD(T) on a cluster": -2.3, "HSE06-D3(BJ)": -1.1, "rev-vdW-DF2": 1.8, "RPBE": null, "ωB97M-V on a cluster": -1.1}, "spread_in_decades": 4.1}]}, {"of": "Backwards from the path's end over the saddle. The molecule can desorb instead, so this doesn't rank gases by how readily they react.", "rates": [{"celsius": 25, "log10_per_second": {"r²SCAN+rVV10": -14.8, "CCSD(T) on a cluster": -18.9, "HSE06-D3(BJ)": -13.9, "rev-vdW-DF2": -11.3, "RPBE": null, "ωB97M-V on a cluster": -16.7}, "spread_in_decades": 7.6}, {"celsius": 250, "log10_per_second": {"r²SCAN+rVV10": -3.4, "CCSD(T) on a cluster": -5.8, "HSE06-D3(BJ)": -2.9, "rev-vdW-DF2": -1.4, "RPBE": null, "ωB97M-V on a cluster": -4.5}, "spread_in_decades": 4.4}, {"celsius": 600, "log10_per_second": {"r²SCAN+rVV10": 2.6, "CCSD(T) on a cluster": 1.2, "HSE06-D3(BJ)": 2.9, "rev-vdW-DF2": 3.8, "RPBE": null, "ωB97M-V on a cluster": 1.9}, "spread_in_decades": 2.6}]}]}, "notes": ["A separate search over sites and conformers found no product of this equation alone that lies more than 0.05 eV below this path's."], "states": {"about": "All of these are r²SCAN+rVV10's, unless a key names another method. An atom's number is its place in the cell, and a bonded neighbour is any atom within about 1.3 times the sum of the covalent radii, which at a saddle can be a mere contact. Energies count from the surface before the step, with any arriving gas far away. An imaginary wavenumber is from DFT's curvature along a direction that the optimiser's model gave, so its size is roughly a lower limit. Stiff vibrations are the harmonic ones above 1300 cm⁻¹, of the atoms around the reacting bonds alone. A slab's gap and edges are those of the whole thin slab at its k-points, surface states and underside included, so they aren't the material's own. Those points omit Γ, so they can overstate even the slab's gap, and serve only to compare states. Where a molecule has no bound empty level, its LUMO is a state of its box. The dipole is the whole cell's, and is positive where its positive end is on top. Bader's charges are left out where their basins were doubtful, and on a slab with covalent bonds between like atoms, where their signs can mislead. Hirshfeld's are on another scale, and are usually several times smaller. ", "in_order": [{"state": "the surface before the step", "is": "a minimum", "lengths_Å": {"Si49–I73": 2.45}, "bonded_neighbours_Å": {"Si49": "Si48 2.33, Si41 2.33, Si52 2.41, I73 2.45", "I73": "Si49 2.45"}, "hirshfeld_charges_e": {"Si49": 0.04, "I73": -0.04}, "gap_eV": {"r²SCAN+rVV10": 1.4, "HSE06-D3(BJ)": 1.84}, "band_edges_from_the_vacuum_eV": {"r²SCAN+rVV10": {"highest_filled": -5.53, "lowest_empty": -4.13}, "HSE06-D3(BJ)": {"highest_filled": -5.86, "lowest_empty": -4.01}}, "dipole_e_Å": -0.28}, {"state": "the arriving gas", "is": "a molecule of HF", "lengths_Å": {"F81–H82": 0.92}, "stiff_vibrations_per_cm": [4055], "bonded_neighbours_Å": {"F81": "H82 0.92", "H82": "F81 0.92"}, "hirshfeld_charges_e": {"F81": -0.22, "H82": 0.22}, "homo_lumo_gap_eV": {"r²SCAN+rVV10": 9.72, "HSE06-D3(BJ)": 10.73}}, {"state": "the adsorbed complex", "is": "a minimum off the path, the lowest that was found with the gas whole, which may lie at another site", "energy_eV": -0.23, "lengths_Å": {"F81–H82": 0.93, "H82–I73": 2.72, "H82–I76": 3.05}, "stiff_vibrations_per_cm": [3841], "bonded_neighbours_Å": {"I73": "Si49 2.46", "I76": "Si52 2.46", "F81": "H82 0.93", "H82": "F81 0.93"}, "hirshfeld_charges_e": {"I73": 0.0, "I76": -0.01, "F81": -0.23, "H82": 0.11}, "gap_eV": {"r²SCAN+rVV10": 1.4, "HSE06-D3(BJ)": 1.85}, "dipole_e_Å": -0.6}, {"state": "the path's start", "is": "a minimum", "energy_eV": 0.12, "lengths_Å": {"Si49–F81": 2.61, "I73–H82": 2.84, "F81–H82": 0.96, "Si49–I73": 2.48}}, {"state": "the saddle", "is": "a saddle", "energy_eV": 0.95, "lengths_Å": {"Si49–F81": 1.87, "I73–H82": 1.86, "F81–H82": 1.18, "Si49–I73": 2.9}, "angles_deg": {"H82–F81–Si49": 97, "I73–Si49–F81": 70, "F81–H82–I73": 139, "Si49–I73–H82": 53}, "imaginary_wavenumber_per_cm": 621, "bonded_neighbours_Å": {"Si49": "F81 1.87, Si48 2.36, Si41 2.36, Si52 2.47, I73 2.90", "I73": "H82 1.86, Si49 2.90", "F81": "H82 1.18, Si49 1.87", "H82": "F81 1.18, I73 1.86"}, "hirshfeld_charges_e": {"Si49": 0.12, "I73": -0.05, "F81": -0.12, "H82": 0.06}, "gap_eV": {"r²SCAN+rVV10": 1.37, "HSE06-D3(BJ)": 1.82}, "dipole_e_Å": -0.27}, {"state": "the path's end", "is": "a minimum", "energy_eV": -0.67, "lengths_Å": {"Si49–F81": 1.61, "I73–H82": 1.62, "F81–H82": 2.24, "Si49–I73": 5.2}, "stiff_vibrations_per_cm": [2304], "bonded_neighbours_Å": {"Si49": "F81 1.61, Si41 2.35, Si48 2.35, Si52 2.40", "I73": "H82 1.62", "F81": "Si49 1.61", "H82": "I73 1.62"}, "hirshfeld_charges_e": {"Si49": 0.17, "I73": -0.05, "F81": -0.18, "H82": 0.02}, "gap_eV": {"r²SCAN+rVV10": 1.32, "HSE06-D3(BJ)": 1.78}, "dipole_e_Å": -0.42}, {"state": "the surface after the step", "is": "a minimum", "lengths_Å": {"Si49–F81": 1.6}, "bonded_neighbours_Å": {"Si49": "F81 1.60, Si48 2.35, Si41 2.35, Si52 2.40", "F81": "Si49 1.60"}, "hirshfeld_charges_e": {"Si49": 0.17, "F81": -0.19}, "gap_eV": {"r²SCAN+rVV10": 1.32, "HSE06-D3(BJ)": 1.78}, "band_edges_from_the_vacuum_eV": {"r²SCAN+rVV10": {"highest_filled": -5.52, "lowest_empty": -4.2}, "HSE06-D3(BJ)": {"highest_filled": -5.86, "lowest_empty": -4.08}}, "dipole_e_Å": -0.33}, {"state": "the leaving gas", "is": "a molecule of HI", "lengths_Å": {"I73–H82": 1.61}, "stiff_vibrations_per_cm": [2343], "bonded_neighbours_Å": {"I73": "H82 1.61", "H82": "I73 1.61"}, "hirshfeld_charges_e": {"I73": -0.04, "H82": 0.04}, "homo_lumo_gap_eV": {"r²SCAN+rVV10": 5.6, "HSE06-D3(BJ)": 6.19}}]}, "structures": {"about": "Positions in Å of the reacting groups and the atoms that hold them, with the vacuum along +z. The minima and saddles are r²SCAN+rVV10's. The slab is periodic in its plane, so two bonded atoms may be printed a cell apart.", "the path's start": "Si41 4.13 6.68 13.67; Si48 1.47 4.02 13.67; Si49 3.30 4.85 14.93; Si52 4.99 3.16 14.86; I73 3.00 5.14 17.37; F81 1.46 6.70 14.98; H82 1.29 6.87 15.91", "the saddle": "Si41 4.15 6.70 13.62; Si48 1.45 4.01 13.62; Si49 3.16 5.00 14.91; Si52 4.90 3.25 14.89; I73 3.19 4.95 17.81; F81 1.93 6.23 15.58; H82 2.12 6.03 16.73", "the path's end": "Si41 4.13 6.73 13.66; Si48 1.43 4.02 13.67; Si49 3.22 4.93 14.88; Si52 4.92 3.24 14.92; I73 2.57 5.60 19.99; F81 2.87 5.28 16.41; H82 3.16 5.00 18.61"}, "notes_on_the_results": {"doubts": ["The layer is crowded, with a I of the reacting atom 3.76 Å from another atom's, and the energies include that strain or its relief."]}, "run_times": ["search for the step's paths with the learned potential PET-MAD and D3(BJ) (82 atoms): 397 s on 16 vCPUs (AMD EPYC).", "starts for a second search with the learned potential PET-MAD and D3(BJ) (82 atoms): 207 s on 8 vCPUs (AMD EPYC).", "searches for saddles and their ends with a learned potential, and not DFT (82 atoms): 35 s on one shared H100.", "single points on a second search's paths with the learned potential PET-MAD and D3(BJ) (82 atoms): 55 s on 4 vCPUs (AMD EPYC).", "search for the lowest product with the learned potential PET-MAD and D3(BJ) (82 atoms): 148 s on 16 vCPUs (AMD EPYC).", "first guesses at the step's saddles with the learned potential PET-MAD and D3(BJ) (82 atoms): 171 s on 16 vCPUs (Intel Xeon).", "relaxations with a learned potential, and not DFT (80 atoms): 8 s on one shared H100.", "checks of the proposed structures with the learned potential PET-MAD and D3(BJ) (82 atoms): 21 s on 8 vCPUs (Intel Xeon).", "single points of a molecule or a capped cluster in HSE06-D3(BJ), ωB97M-V, r²SCAN+rVV10, in a triple-zeta basis, in PySCF, 7 runs (2 to 16 atoms): 10 to 182 s each on 8 vCPUs (AMD EPYC, Intel Xeon).", "CCSD(T) of a molecule or a capped cluster in a triple-zeta basis, with MP2 in a quadruple-zeta one, in PySCF, 4 runs (2 to 14 atoms): 10 to 252 s each on 8 vCPUs (AMD EPYC, Intel Xeon).", "CCSD(T) of a molecule or a capped cluster in a triple-zeta basis, with MP2 in a quadruple-zeta one, in PySCF, 3 runs (16 atoms): 336 to 355 s each on 16 vCPUs (AMD EPYC)."]}